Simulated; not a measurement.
{"formula": "Co5Ir3", "space_group": "Cmmm", "property": "relaxed structure and formation energy", "method": {"name": "r²SCAN", "program": "dft", "known_error": "On magnetic metals in our tests, it missed measured formation enthalpies by 0.08 eV per atom and volumes by 2% on average. Its competing phases and elements may have used one too. Put on one zero, their energies agreed within 0.13 meV per atom in nine of ten, but about one magnetic run in fifty ended in another state."}, "notes": ["A learned potential took the relaxation's first steps, and DFT finished it. No distortion of lower symmetry was looked for, except any that an order of spins or orbitals brings, so the crystal may be unstable against one.", "The values with spin–orbit coupling rest on a further run, with no atom moved and the spins started along c. All the others leave it out.", "The hull is built from a list of measured and predicted phases of these elements, in the same method. Most of those were relaxed by a learned potential and then loosely by DFT, which in a few left the potential's cell as it was.", "In our tests the cohesive energies of 22 transition metals missed by 0.4 eV per atom on average, and a compound carries its elements' errors in proportion.", "The states at the Fermi level are averaged over about 0.1 eV.", "A label such as Co1 counts that element's sites, in the structure's order.", "The formation energy is relative to ferromagnetic fcc Co (lower in r²SCAN than its usual form) and fcc Ir.", "r²SCAN puts the magnetic metals Cr, Fe and Co too low in energy beside many of their compounds, so one that has been made can seem unstable, most of all where that element is among its competing phases. In our tests, the formation energies of CoSb, Co₂P, Zr₂Co, HfCo₂, FeGe, FeSi and Cr₃Si lay about 0.1 to 0.2 eV per atom above measured ones, but those of Pt's alloys with Cr or Fe (CrPt₃, FePt, FePt₃ and Fe₃Pt) lay about as far below.", "The magnetic orders were compared without spin–orbit coupling, which is strong on Ir, and can change which is lowest.", "r²SCAN can give a metal moments that are too large, or that the real one lacks, and can choose the wrong order."], "values": {"formation_energy_eV_per_atom": 0.061, "energy_above_hull_meV_per_atom": 61, "cohesive_energy_eV_per_atom": 5.56, "band_gap_eV": 0.0, "states_at_fermi_level_per_eV_per_atom": 0.82, "unenhanced_sommerfeld_coefficient_mJ_per_K2_per_mol_of_atoms": 1.94, "density_g_per_cm3": 14.46, "volume_Å3_per_atom": 12.51, "magnetic_order": "ferromagnetic", "kind_of_order_is_decided_in_this_method": true, "net_moment_μB_per_formula_unit": 12.6, "formation_energy_with_spin_orbit_eV_per_atom": 0.058, "band_gap_with_spin_orbit_eV": 0.0, "states_at_fermi_level_with_spin_orbit_per_eV_per_atom": 0.87, "dimensions_of_bonding": 3, "is_polar": false, "nearest_neighbours_Å": {"Co–Ir": 2.54}, "neighbours": {"Co1": "4 Ir at 2.58 Å and 8 Co (4 at 2.58 and 4 at 2.60 Å) [cuboctahedron]", "Co2": "6 Ir (4 at 2.59 and 2 at 2.60 Å) and 6 Co (2 at 2.60 and 4 at 2.62 Å) [cuboctahedron]", "Co3": "6 Ir (2 at 2.54, 2 at 2.60 and 2 at 2.66 Å) and 6 Co (2 at 2.58 and 4 at 2.62 Å) [cuboctahedron]", "Ir1": "8 Co at 2.60 Å and 4 Ir at 2.67 Å [cuboctahedron]", "Ir2": "10 Co at 2.54 to 2.66 Å and 2 Ir at 2.67 Å [cuboctahedron]"}, "lowest_mixture_of_other_formulas": [{"formula": "Co", "share_of_atoms": 0.625}, {"formula": "Ir", "share_of_atoms": 0.375}], "energy_above_that_mixture_meV_per_atom": 61}, "structure": {"cell": {"a": 7.272, "b": 7.444, "c": 3.697}, "sites": [["Co", "2a", 0, 0, 0], ["Co", "4e", 0.25, 0.25, 0], ["Co", "4h", 0.2478, 0, 0.5], ["Ir", "2b", 0.5, 0, 0], ["Ir", "4j", 0, 0.2409, 0.5]], "relaxed_in": "r²SCAN", "before_relaxation": {"source": "a calculated one from the Alexandria database", "space_group": "Cmmm", "cell": {"a": 7.209, "b": 7.4, "c": 3.679}, "sites": [["Co", "2a", 0, 0, 0], ["Co", "4e", 0.25, 0.25, 0], ["Co", "4h", 0.2448, 0, 0.5], ["Ir", "2b", 0.5, 0, 0], ["Ir", "4j", 0, 0.245, 0.5]]}}, "notes_on_the_results": {"notes": ["Another structure of this formula, one from Alexandria in space group C2/c, lies 27 meV per atom below the crystal. That structure has a formation energy of 0.034 eV per atom and 12.3 Å³ per atom, and is listed with 16 atoms in its primitive cell. On its own mesh of k-points, that structure's gap is zero in r²SCAN."]}, "run_times": {"relaxation_and_ground_state": ["The learned potential PET-OMat, first guess at the structure, which DFT may not use (8 atoms): 11 s on 4 vCPUs (Intel Xeon).", "r²SCAN single point, 10 runs (8 atoms): from 9 s (448 k-points, light settings) to 34 s (448 k-points, spin-polarised, light settings) on 4 vCPUs (AMD EPYC), summing to 3.8 min.", "r²SCAN single point, 27 runs (spin-polarised): from 14 s (8 atoms, 900 k-points) to 71 s (16 atoms, 500 k-points) on 16 vCPUs, summing to 15 min.", "r²SCAN relaxation, 4 runs (spin-polarised): from 14 s (8 atoms, 384 k-points, 5 steps) to 1.7 min (16 atoms, 192 k-points, 6 steps) on 16 vCPUs (AMD EPYC), summing to 3.2 min.", "r²SCAN single point, 7 runs (8 atoms, 448 k-points, spin-polarised, light settings): 61 s to 1.9 min each on 4 vCPUs (AMD EPYC), summing to 9.1 min.", "r²SCAN single point (8 atoms, 448 k-points, spin-polarised, light settings): 95 s on 16 vCPUs (AMD EPYC).", "r²SCAN relaxation, with its SCF unconverged (8 atoms, 350 k-points, spin-polarised): 73 s on 16 vCPUs (AMD EPYC).", "r²SCAN relaxation (8 atoms, 350 k-points, spin-polarised, 7 steps): 6.1 min on 16 vCPUs (AMD EPYC).", "r²SCAN single point with band energies (8 atoms, 900 k-points, bands at 347 k-points, spin-polarised): 32 s on 16 vCPUs (AMD EPYC).", "r²SCAN single point with density of states (8 atoms, 216 k-points, 1,728-point k-mesh for the density of states, spin-polarised): 15 s on 16 vCPUs (AMD EPYC).", "r²SCAN+SOC single point with density of states (8 atoms, 216 k-points, 1,728-point k-mesh for the density of states): 2.1 min on 16 vCPUs (AMD EPYC).", "Together these used 8.9 vCPU-hours."]}}